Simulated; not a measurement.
{"formula": "MnF2", "space_group": "Pa-3", "property": "refractive index and optical absorption", "method": {"name": "r²SCAN+U by independent particles, moved to HSE06's gap, without excitons, local fields, phonons or spin–orbit coupling", "program": "dft", "known_error": "We have no test on magnets, and in our tests on 54 other crystals with direct gaps over 1.2 eV, it missed the refractive index measured below the gap by 3% on average."}, "notes": ["In a magnet one shift for all transitions is crude, and those within an ion's own shell, which colour many such crystals, are missing. Its magnetic order, with its orbitals, has less symmetry than the given structure, and so adds to any difference between polarisations. Domains, or warmth, would average that part out.", "The onsets share the error of HSE06's gap. We have no test on such salts of divalent manganese, and in our tests on ten ionic halides without moments, to which it gave 4 to 6 eV, HSE06 was 1.1 to 2.6 eV narrower than the measured band gap.", "The remaining notes are on the crystal's structure and ground state.", "In our tests on five chlorides and bromides, the gap in r²SCAN with a U was up to 1.5 eV too narrow. We have tested no fluoride, whose gap may be several eV too narrow.", "r²SCAN+U can choose the wrong magnetic order, or give one to a crystal that really has none."], "caution": "The crystal's structure or ground state is in some doubt; see the notes after the results.", "values": {"refractive_index_at_long_wavelengths": 1.54, "electronic_permittivity": 2.36, "refractive_index_at_589_nm": 1.55, "abbe_number": 68, "onset_of_direct_absorption_at_1_per_μm_eV": 5.87, "onset_above_band_gap_eV": 1.2, "onset_of_direct_absorption_at_10_per_μm_eV": 6.72, "direct_absorption_at_589_nm_per_μm": 0, "efficiency_of_an_ideal_solar_cell_0.5_μm_thick_by_direct_absorption_percent": 0.0}, "measured": ["Measured on MnF2 (rutile, P42/mnm): electronic permittivity 2.25 (single crystal, along c, infrared reflectivity).", "Measured on MnF2 (rutile, P42/mnm): refractive index 1.476 (single crystal).", "Measured on MnF2 (P42/mnm): refractive index 1.4 (single crystal, at 6000 nm)."], "structure": {"cell": {"a": 5.245}, "sites": [["Mn", "4a", 0, 0, 0], ["F", "8c", 0.3363, 0.3363, 0.3363]], "relaxed_in": "r²SCAN+U (U = 1.7 eV on Mn)", "starting_structure": "a calculated one from the Alexandria database"}, "ground_state": {"method": "r²SCAN+U", "program": "dft", "energy_above_hull_meV_per_atom": 8, "magnetic_order": "antiferromagnetic"}, "notes_on_the_results": {"notes": ["Every transition is moved up by 1.15 eV, which makes the least direct gap 4.69 eV, as in HSE06. The band gap in HSE06 is 4.67 eV, and without phonons nothing is absorbed between the two.", "The transition across r²SCAN+U's least direct gap, at Γ, is forbidden or nearly so: its Kane energy 2|p|²/m is under 0.01 eV. No transition at that point up to 3.0 eV higher has a mean Kane energy of 1 eV.", "Direct absorption that is under 1 per μm, but can still matter in a thick piece, begins at the least direct gap of 4.69 eV.", "Some polarisation reaches 1 per μm at 5.78 eV, and at 5.94 eV all of them do, a spread of 0.16 eV.", "Up to 12 eV, the mean ε₂, smoothed by 0.1 eV, has peaks of 0.58 at 7.5 eV, 0.95 at 8.5 eV and 2.3 at 10.6 eV.", "The remaining notes are on the crystal's structure and ground state.", "The crystal lies 8 meV per atom above another structure of this formula, a measured one (COD 9007535) in space group P4_2/mnm."]}, "run_times": {"this_property": ["HSE06 single point (12 atoms, 32 k-points, spin-polarised): 15 s on 16 vCPUs (AMD EPYC).", "r²SCAN+U single point with independent-particle optics (12 atoms, 250 k-points, 112 bands, k·p interpolation between the k-points, spin-polarised): 42 s on 16 vCPUs (AMD EPYC).", "r²SCAN+U single point with independent-particle optics (12 atoms, 250 k-points, 1 k-point for the optics, 41 empty bands, spin-polarised): 26 s on 16 vCPUs (AMD EPYC).", "Together these used 22 vCPU-minutes."]}}